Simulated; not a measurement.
{"formula": "Rb2TeS3", "space_group": "P2_1/c", "property": "Bader charges", "method": {"name": "r²SCAN+rVV10, with Bader's analysis of the density", "program": "our DFT code", "known_error": "In our tests on over 100 crystals, our DFT code's and VASP's mean charges of an element differed by 0.01 e in the median, and by about 0.3 e at most, in perchlorates, where our DFT code's match a calculation with all the electrons."}, "notes": ["Sites are numbered by element in the order of the structure's list, and are given only where an element's atoms differ by 0.05 e or more.", "A Bader charge is not an oxidation state: in a salt it's usually smaller, and in an alloy it also counts how the atoms share the space.", "Our own script averages the atoms' charges, and gives any maximum of the density on a bond between two like atoms of a non-metal or metalloid to those atoms.", "The values leave out spin–orbit coupling.", "The remaining notes are on the crystal's structure and ground state.", "The gap in r²SCAN+rVV10 is typically 20 to 30% too narrow, by our tests."], "structure": {"cell": {"a": 6.601, "b": 13.652, "c": 9.289, "beta": 92.13}, "sites": [["Rb", "4e", 0.2321, 0.2584, 0.107], ["Rb", "4e", 0.2585, 0.5849, 0.1331], ["Te", "4e", 0.1993, 0.5739, 0.6745], ["S", "4e", 0.153, 0.0835, 0.8693], ["S", "4e", 0.2391, 0.0614, 0.333], ["S", "4e", 0.2637, 0.7093, 0.8286]], "relaxed_in": "r²SCAN+rVV10", "starting_structure": "a calculated one from the Open Quantum Materials Database"}, "values": {"mean_charges_e": {"Rb": 0.82, "Te": 1.18, "S": -0.94}, "charges_of_unlike_sites_e": {"S1": -0.9, "S2": -0.96, "S3": -0.96}, "mean_basin_volumes_Å3": {"Rb": 29.3, "Te": 29.9, "S": 38.6}}, "ground_state": {"method": "r²SCAN+rVV10", "program": "our DFT code", "energy_above_hull_meV_per_atom": 11, "magnetic_order": "none"}, "notes_on_the_results": {"notes": ["The basins leave out 2% of the cell, where the density is under 0.001 electrons per bohr³.", "The remaining notes are on the crystal's structure and ground state.", "The crystal lies 11 meV per atom above another structure of this formula, one built by analogy with a form of Cs₂TeS₃, in space group P2_1/c too but with its atoms arranged differently."]}, "run_times": {"this_property": ["Our DFT code, r²SCAN+rVV10 single point with Bader charges (24 atoms, 48 k-points): 27 s on 16 vCPUs (Intel Xeon)."]}}